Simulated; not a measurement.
{"formula": "Sr4CoSbO8", "space_group": "Cmmm", "property": "electric field gradients and quadrupole couplings", "method": {"name": "r²SCAN+U (U = 2.3 eV on Co)", "program": "dft", "known_error": "In our tests on 74 crystals, none a known magnet or with a U, 83 quadrupole couplings lay typically 10% from the measured ones, but small ones can be far off, and in four salts with nearly degenerate d orbitals Fe's Mössbauer splittings were mostly 1.6 to 3 times too large."}, "notes": ["The gradients are for atoms at rest. Vzz is the tensor's principal value of largest size. A coupling is the size of eQVzz/h, for the isotope's tabulated quadrupole moment Q (Stone, IAEA, INDC(NDS)-0833, 2021). A site's number counts its element's sites in the structure's order.", "Spin–orbit coupling is left out, which can move the gradients at and beside Sb. In our tests it moved some heavy elements' by next to nothing, and Bi's in Bi₂Se₃ by over half.", "The gradients are those of the magnetic state, whose order, uneven filling of the orbitals or slight distortion can give a site a gradient or an asymmetry that the structure's symmetry forbids. Where it makes a site's atoms differ, the largest is given. An NQR line leaves out the hyperfine field of that order, which would split it.", "The remaining notes are on the crystal's structure and ground state.", "In our tests on oxides, the gap in r²SCAN with a U missed measured ones by 0.5 eV on average, and was about as often too wide as too narrow.", "r²SCAN+U can choose the wrong magnetic order, or give one to a crystal that really has none."], "caution": "Some of these results are doubtful; see the notes after them.", "values": {"sites": {"Sr1": {"Vzz_1e21_V_per_m2": -5.1, "asymmetry": 0.35, "isotope": "87Sr", "quadrupole_coupling_size_MHz": 37.6, "highest_NQR_line_MHz": 6.21}, "Sr2": {"Vzz_1e21_V_per_m2": -4.79, "asymmetry": 0.41, "isotope": "87Sr", "quadrupole_coupling_size_MHz": 35.3, "highest_NQR_line_MHz": 5.8}, "Co": {"Vzz_1e21_V_per_m2": 10.9, "asymmetry": 0.0, "isotope": "59Co", "quadrupole_coupling_size_MHz": 110, "highest_NQR_line_MHz": 23.6}, "Sb": {"Vzz_1e21_V_per_m2": 0.24, "asymmetry": 0.83, "Vzz_axis": "along b (towards a neighbouring O)", "isotope": "121Sb", "quadrupole_coupling_size_MHz": 3.13, "highest_NQR_line_MHz": 0.851}, "O1": {"Vzz_1e21_V_per_m2": 2.18, "asymmetry": 0.02, "isotope": "17O", "quadrupole_coupling_size_MHz": 1.35, "highest_NQR_line_MHz": 0.405}, "O2": {"Vzz_1e21_V_per_m2": 6.14, "asymmetry": 0.01, "isotope": "17O", "quadrupole_coupling_size_MHz": 3.8, "highest_NQR_line_MHz": 1.14}, "O3": {"Vzz_1e21_V_per_m2": 9.35, "asymmetry": 0.03, "isotope": "17O", "quadrupole_coupling_size_MHz": 5.79, "highest_NQR_line_MHz": 1.74}}}, "structure": {"cell": {"a": 5.641, "b": 12.405, "c": 5.635}, "sites": [["Sr", "4i", 0, 0.3553, 0], ["Sr", "4j", 0, 0.142, 0.5], ["Co", "2a", 0, 0, 0], ["Sb", "2c", 0.5, 0, 0.5], ["O", "4i", 0, 0.1568, 0], ["O", "4j", 0, 0.3383, 0.5], ["O", "8o", 0.2547, 0, 0.2549]], "relaxed_in": "r²SCAN+U (U = 2.3 eV on Co)", "starting_structure": "a calculated one, made by putting other elements into a structure from the Materials Project or the Crystallography Open Database and relaxing it with the learned potential PET-OMat"}, "ground_state": {"method": "r²SCAN+U", "program": "dft", "energy_above_hull_meV_per_atom": 0, "magnetic_order": "antiferromagnetic", "kind_of_order_is_decided_in_this_method": false}, "notes_on_the_results": {"notes": ["By Löwdin's projections, Sb's p orbital along the axis of Vzz holds 0.61 electrons, and the two across it 0.59 each on average. These counts move charge from anions to cations, so they compare only between sites with like neighbours, and to about 0.03 electron. In our tests an imbalance of under 0.2 electron followed the gradient poorly.", "Where the asymmetry is near 1, Vzz's sign and axis say little.", "The remaining notes are on the crystal's structure and ground state.", "The electrons with a U may settle in several states, and this is the lowest that a search found in this cell."]}, "run_times": {"this_property": ["r²SCAN+U single point with electric field gradients (28 atoms, 120 k-points, spin-polarised): 27 s on 16 vCPUs (AMD EPYC).", "r²SCAN+U single point (28 atoms, 120 k-points, spin-polarised): 41 s on 16 vCPUs (AMD EPYC).", "Together these used 18 vCPU-minutes."]}}